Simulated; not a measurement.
{"formula": "Si", "space_group": "Pm-3n", "property": "dielectric response", "method": {"name": "r²SCAN perturbation theory, at 0 K", "program": "dft", "known_error": "In our tests against measurements, in r²SCAN, electronic permittivities of main-group and closed-shell compounds were typically 4% too high (65 crystals), and static ones under 20 were 4% off (85, mostly measured at room temperature)."}, "notes": ["In our tests on crystals that have gaps under 1.5 eV and no Pb or Bi, the electronic permittivity was up to 40% off.", "The indices and the reflectance, at normal incidence, hold well below the gap and above the vibrations, and the polarisability is by Clausius and Mossotti's relation.", "Tensors have x along a and y in the plane of a and b, and a Born tensor is that of the atom at its site's listed position, with a row for each direction of the field. An element's sites are numbered in the structure's order.", "The listed frequencies are harmonic, at Γ and transverse, with each degenerate set given once. Stability away from Γ wasn't calculated.", "The remaining notes are on the crystal's structure and ground state.", "The gap in r²SCAN is typically 20 to 30% too narrow, by our tests."], "caution": "Some of these results are doubtful; see the notes after them.", "structure": {"cell": {"a": 10.188}, "sites": [["Si", "6c", 0.25, 0, 0.5], ["Si", "16i", 0.1837, 0.1837, 0.1837], ["Si", "24k", 0, 0.3079, 0.1172]], "relaxed_in": "r²SCAN", "starting_structure": "a calculated one from the Alexandria database"}, "values": {"static_permittivity": 9.56, "electronic_permittivity": 9.54, "ionic_permittivity": 0.01, "refractive_index": 3.09, "principal_refractive_indices": [3.089, 3.089, 3.089], "birefringence": 0.0, "reflectance_below_the_gap": 0.261, "electronic_polarisability_Å3_per_formula_unit": 4.06, "static_permittivity_tensor": [[9.56, 0, 0], [0, 9.56, 0], [0, 0, 9.56]], "electronic_permittivity_tensor": [[9.54, 0, 0], [0, 9.54, 0], [0, 0, 9.54]], "born_charges_e": [{"site": "Si1", "mean": 0.16, "tensor": [[-0.11, 0, 0], [0, 0.3, 0], [0, 0, 0.3]]}, {"site": "Si2", "mean": -0.04, "tensor": [[-0.04, -0.04, 0.03], [0.03, -0.04, -0.04], [-0.04, 0.03, -0.04]]}, {"site": "Si3", "mean": -0.02, "tensor": [[-0.07, 0, 0], [0, -0.08, 0.16], [0, 0.11, 0.11]]}], "infrared_active_frequencies_cm-1": [148, 181, 203, 307, 381, 417, 454, 468, 469], "permittivity_that_each_adds": [0.0, 0.0, 0.0, 0.01, 0.0, 0.0, 0.0, 0.0, 0.0], "other_optical_frequencies_cm-1": [117, 125, 135, 145, 145, 153, 161, 173, 175, 177, 183, 187, 188, 189, 227, 242, 252, 307, 310, 331, 331, 339, 362, 374, 385, 389, 412, 417, 420, 433, 445, 461, 464, 465, 469, 469, 470, 472, 472, 473, 474, 474, 476, 482, 482, 483, 484], "highest_polar_longitudinal_frequency_cm-1": 469}, "measured": ["Measured on Si (Fd-3m): electronic permittivity 11.8 (square of refractive index, optical refractive index).", "Measured on Si (Fd-3m): electronic permittivity 11.8 (from refractive index extrapolated to long wavelength).", "Measured on Si (Fd-3m): highest zone-centre phonon 520 cm⁻¹ (Raman scattering).", "Measured on Si (diamond cubic, Fd-3m): highest zone-centre phonon 520 cm⁻¹ (single crystal, micro-Raman).", "Measured on Si (Fd-3m): refractive index 3.42 (infrared).", "Measured on Si (Fd-3m): refractive index 3.5 (mid-infrared).", "Measured on Si (Fd-3m): refractive index 3.44 (infrared).", "Measured on Si (cubic, Fd-3m): static permittivity 11.7 (298 K).", "Measured on Si (Fd-3m): static permittivity 11.8 (298 K).", "Measured on Si (Fd-3m): static permittivity 11.8 (DC).", "Measured on Si (Fd-3m): zone-centre LO phonon 64 meV (298 K).", "Measured on Si (diamond, Fd-3m): zone-centre LO phonon 15.53 THz, or 518 cm⁻¹.", "Measured on Si (diamond, Fd-3m): zone-centre LO phonon 508 cm⁻¹ (290 K)."], "ground_state": {"method": "r²SCAN", "program": "dft", "energy_above_hull_meV_per_atom": 93, "magnetic_order": "none"}, "notes_on_the_results": {"notes": ["The k-mesh may be coarse for the vibrations. It wasn't refined further, since a small error in their forces would change the static permittivity by under 4%.", "The least direct gap is only 1.42 eV in r²SCAN, whose gaps are usually too narrow, so the electronic permittivity and the figures that grow with it may be too large. In our tests r²SCAN's ε∞ was 7% above measurement in GaAs, but 29% in Cu₂O, whose band edge has d states.", "The structure's symmetry forbids piezoelectricity.", "The remaining notes are on the crystal's structure and ground state.", "Another structure of this formula, a measured one (COD 4104917) in space group Fd-3m, lies 93 meV per atom below the crystal."]}, "run_times": {"this_property": ["r²SCAN DFPT Γ-point phonons, permittivity and Born charges with their ground state (46 atoms, 3×3×3 k-mesh, further k-points of its own for the field's response): 1.9 min on 16 vCPUs (Intel Xeon)."]}}